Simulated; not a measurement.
{"formula": "Pd5Au", "space_group": "C2/m", "property": "magnetic moments under pressure", "method": {"name": "r²SCAN, from cells of slightly less and more volume with the shape and atoms relaxed, at 0 K", "program": "dft", "known_error": "In our tests of r²SCAN on three strongly magnetic metals, the net moment's fall with pressure was within 12% of the measured one in two of them, but three times too small in YFe₂, and in 29 crystals whose d ln m/d ln V was 1 or more, another meta-GGA found no magnetic order in half, and typically differed by a factor of two in the rest."}, "notes": ["The values leave out spin–orbit coupling."], "caution": "The crystal's structure or ground state is in some doubt; see the notes after the results.", "values": {"log_moment_slope_with_log_volume": 0.58, "hydrostatic_bulk_modulus_GPa": 178}, "structure": {"cell": {"a": 4.832, "b": 8.381, "c": 4.83, "beta": 109.33}, "sites": [["Pd", "2a", 0, 0, 0], ["Pd", "4g", 0, 0.3318, 0], ["Pd", "4h", 0, 0.1664, 0.5], ["Au", "2d", 0, 0.5, 0.5]], "relaxed_in": "r²SCAN", "starting_structure": "a calculated one from the Alexandria database"}, "ground_state": {"method": "r²SCAN", "program": "dft", "energy_above_hull_meV_per_atom": 7, "magnetic_order": "ferromagnetic"}, "notes_on_the_results": {"notes": ["With 2% less and more volume (steps of 0.02 in ln V), and the shape and atoms relaxed, in the same magnetic order, the pressure changes by +3.75 and −3.35 GPa, which is a bulk modulus of 178 GPa. Each 1% of volume changes a by 0.33%, b by 0.33% and c by 0.33%, and the angles too.", "The integral of the spin density's size, which is 0.31 μB per atom, changes by −1.34% when squeezed and by +0.98% when stretched, so d ln m/d ln V is 0.58. The net moment changes by −0.018 and +0.011 μB per formula unit.", "The remaining notes are on the crystal's structure and ground state.", "DFT often gives a metal weak moments that the real one lacks, so this one's may not be real."]}, "run_times": {"this_property": ["r²SCAN relaxation in a fixed cell, 9 runs (6 atoms, 10×10×10 k-mesh, spin-polarised): from 20 s (1 step) to 28 s (3 steps) on 16 vCPUs (AMD EPYC), summing to 3.7 min."]}}